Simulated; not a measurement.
{"formula": "Ca2B6O11", "space_group": "P2_1/c", "property": "point defect", "of": {"defect": "Li on Ca's site", "site": ["Ca", "4e", 0.4157, 0.1615, 0.6406]}, "method": {"name": "r²SCAN supercell at one k-point, searched from several starting structures in PBEsol, corrected for its size, and set against HSE06's band edges", "program": "VASP 6.6.1, with our DFT code for the band edges and the permittivity, and pydefect 0.10.1 for the correction", "known_error": "Twenty-four acceptors' levels were 0.26 eV from measured ones on average, and mostly too deep, and localised holes were up to 0.8 eV too deep; formation energies were 0.5 eV off for Schottky and Frenkel pairs, nearly all in halides, and a like calculation of neutral oxygen vacancies was 0.8 eV off."}, "notes": ["The remaining notes are on the crystal's structure and ground state.", "The gap in r²SCAN is typically 20 to 30% too narrow, by our tests."], "caution": "Some of these results are doubtful; see the notes after them.", "structure": {"cell": {"a": 8.568, "b": 10.724, "c": 8.631, "beta": 111.31}, "sites": [["Ca", "4e", 0.0251, 0.0085, 0.2814], ["Ca", "4e", 0.4157, 0.1615, 0.6406], ["B", "4e", 0.0092, 0.2495, 0.9881], ["B", "4e", 0.196, 0.237, 0.3073], ["B", "4e", 0.24, 0.6157, 0.6212], ["B", "4e", 0.2852, 0.6554, 0.1006], ["B", "4e", 0.287, 0.0635, 0.9599], ["B", "4e", 0.4163, 0.08, 0.267], ["O", "4e", 0.0709, 0.1988, 0.1543], ["O", "4e", 0.0803, 0.6527, 0.6261], ["O", "4e", 0.1142, 0.6351, 0.0287], ["O", "4e", 0.1437, 0.195, 0.4448], ["O", "4e", 0.2199, 0.5506, 0.463], ["O", "4e", 0.2239, 0.1241, 0.8075], ["O", "4e", 0.326, 0.5352, 0.7647], ["O", "4e", 0.3458, 0.7264, 0.6376], ["O", "4e", 0.362, 0.1803, 0.3462], ["O", "4e", 0.3983, 0.5582, 0.1378], ["O", "4e", 0.3997, 0.1189, 0.0959]], "relaxed_in": "r²SCAN", "starting_structure": "a calculated one from the Materials Project"}, "values": {"host_band_gap_eV": 7.52, "stable_charges": [0, -1], "further_charges_may_be_stable": true, "transition_levels": [{"charges": "0/-1", "above_valence_band_eV": 1.73, "below_conduction_band_eV": 5.79, "kind": "hole localised at the defect"}], "formation_energy_with_fermi_level_at_valence_band_top_eV": {"0": 1.49, "-1": 3.23}, "formation_energy_with_fermi_level_in_mid_gap_eV": -0.53, "growth_for_these_energies": {"favours_the_defect": "most", "chemical_potentials_from_elements_at_0_K_eV": {"Li": -3.35, "Ca": -6.59}, "in_equilibrium_with": ["O₂ gas at 1000 K and 1 bar", "solid CaB₄O₇ from the Materials Project", "solid Li₃B₇O₁₂ from the Materials Project"]}, "unpaired_electrons": {"0": 1, "-1": 0}, "capture_of_a_carrier": {"charge_before": 0, "captures": "electron", "zero_phonon_line_eV": 5.79, "relaxation_energy_eV": 1.46, "mean_phonon_energy_meV": 110, "huang_rhys_factor": 13.3, "classical_barrier_to_nonradiative_capture_eV": 3.21, "emission_peak_if_radiative_eV": 4.33, "emission_width_at_300_K_eV": 0.96}}, "ground_state": {"method": "r²SCAN", "program": "our DFT code", "energy_above_hull_meV_per_atom": 0, "magnetic_order": "none"}, "notes_on_the_results": {"notes": ["Charges from +1 to −1 were calculated, in a supercell of 76 atoms whose images lie 8.6 Å apart. There, at one mean-value k-point, away from Γ, VASP relaxed ten defect structures with PBEsol, and then, with r²SCAN, the best at each charge that the defect held. A relaxation stops, often at its first step in the second functional, once it is predicted to gain under 4 meV more in the first or 8 meV in the second, and that gain is counted. One that runs out of steps may have up to 50 meV left. The size correction (after Kumagai and Oba) uses a static permittivity of 6.6 to 7.3 by axis. Of two sites it is on the one that is lowest at a charge of −1, by 0.00 eV in PBEsol. Its other charges were started only there, and on another site its levels may differ.", "Aligned by the mean electrostatic potential, HSE06's valence-band top lies 0.86 eV below r²SCAN's, and its conduction-band bottom 0.35 eV above r²SCAN's, whose gap is 6.31 eV with the supercell's settings. Unless it is said below, a deep level stays put while those edges move, so its depth changes by that edge's shift.", "At the level (0/−1) the hole is localised on a single O (one with 2 B and 1 Ca neighbours). Its energy is taken from the orbital that it empties, in the distorted cell with that orbital filled, since r²SCAN would spread it out, and moves with the valence-band top from r²SCAN to HSE06. It isn't known whether the defect can turn positive, since no starting structure put a second hole into the first one's distortion.", "At a charge of −1, it has 5 O at 2.12 to 2.52 Å, where Ca had 8 O at 2.34 to 2.61 Å (of which 3 O are now 2.71 to 2.88 Å away), and lies 0.3 Å off the site. At a charge of 0 the defect has the localised hole. 75% of its orbital is on one O, with 8% on another O nearby. The first O's 2 bonds to B, of 1.43 to 1.46 Å, lengthen by between 0.09 and 0.15 Å, and its bond to Ca, of 2.36 Å, lengthens by 0.13 Å. Farther out, one Li at 2.84 Å moves most, by 0.25 Å outwards.", "At a charge of 0 the defect can capture an electron from the conduction-band bottom, which frees 5.79 eV. The atoms then move, by 1.9 amu^½ Å in mass-weighted distance, and give 1.46 eV to phonons, so the emission peaks at 4.33 eV. Of that relaxation, 0.42 eV is the correction for the cell's size, mostly for the ions' polarisation beyond it. The motion and its forces are only those within the cell. By the forces that set off that motion, the phonons' mean energy is 110 meV, and so the Huang–Rhys factor is 13. That makes the band 0.94 eV wide at half its height in the cold, and 0.96 eV at 300 K. The two states' parabolas cross 3.2 eV up, which is the classical barrier to capture without light. Any error in HSE06's gap passes into these energies. Stiff modes rule the phonons' mean energy, so the Huang–Rhys factor is a lower bound. The electron is taken from its band's edge, though by this method it first traps itself in this crystal, by 1.54 eV, which would lower the zero-phonon line by as much. In our tests in GaN, this method's emission peaks were 0.15 to 0.9 eV too low.", "By this method a hole also traps itself in the perfect crystal, by 0.97 eV, so no more than the rest of its depth binds it to the defect.", "O₂ is taken as no richer than at 1000 K and 1 bar, and all else is at 0 K. With the Fermi level less than 4.29 eV below the conduction-band bottom its energy is below zero, so it would form until it had pushed the Fermi level back.", "Only the nearest neighbours are listed, so longer bonds may be left out. HSE06 often makes so wide a gap too narrow, by a few tenths of an eV or, in the widest, by over 2 eV, so levels may lie further from one edge or both than is given, and one just inside the true gap may be missed. The edges' error also passes into the formation energies of charged states, and of those with a shallow or localised carrier."]}, "run_times": {"this_property": ["Our DFT code, r²SCAN single point (76 atoms, 16 k-points): 23 s on 16 vCPUs (Intel Xeon).", "Our DFT code, HSE06 single point (76 atoms, 8 k-points): 2.4 min on 32 vCPUs (Intel Xeon).", "Our DFT code, r²SCAN single point with band energies (76 atoms, 36 k-points, bands at 4 k-points): 23 s on 16 vCPUs (Intel Xeon).", "Our DFT code, r²SCAN DFPT Γ-point phonons, permittivity and Born charges with their ground state (76 atoms, 16 k-points, further k-points of its own for the field's response): 12 min on 16 vCPUs (Intel Xeon).", "pydefect, finite-size charge corrections, 19 runs: 2 to 5 s each on 4 vCPUs (AMD EPYC), summing to 61 s.", "Its runs, timed or not, include those on the perfect crystal, and any on an element, but not those behind its hull of competing phases."]}}